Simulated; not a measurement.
{"formula": "Ag5Au", "space_group": "Amm2", "property": "plasma frequency and Fermi velocity", "method": {"name": "r²SCAN", "program": "The DFT code and BoltzTraP2 26.3.1", "known_error": "In our tests on 28 metals, its plasma frequencies missed the measured ones by 13% in the median and were mostly too high, most of all in the magnets Fe and FeSn, at 1.7 and 2.6 times the measured."}, "notes": ["BoltzTraP2 interpolated the bands from 2300 irreducible k-points. The sums over the Fermi surface are at 300 K, without spin–orbit coupling. The plasma frequency is Drude's, unscreened. All electrons are taken to have one mean free path λ, which isn't calculated. Correlations that make electrons heavier are left out."], "caution": "The crystal's structure or ground state is in some doubt; see the notes after the results.", "values": {"plasma_frequency_eV": 8.24, "rms_fermi_velocity_1e5_m_per_s": 13.0, "resistivity_times_mean_free_path_1e-16_ohm_m2": 9.68, "lowest_plasma_frequency_eV": 8.05, "highest_plasma_frequency_eV": 8.44, "resistivity_times_mean_free_path_along_best_axis_1e-16_ohm_m2": 8.93, "resistivity_times_mean_free_path_along_worst_axis_1e-16_ohm_m2": 10.2}, "structure": {"cell": {"a": 4.773, "b": 2.896, "c": 15.069}, "sites": [["Ag", "2a", 0, 0, 0], ["Ag", "2a", 0, 0, 0.333], ["Ag", "2a", 0, 0, 0.6657], ["Ag", "2b", 0.5, 0, 0.1099], ["Ag", "2b", 0.5, 0, 0.444], ["Au", "2b", 0.5, 0, 0.7769]], "relaxed_in": "r²SCAN", "starting_structure": "a calculated one from the Alexandria database"}, "ground_state": {"method": "r²SCAN", "program": "dft", "energy_above_hull_meV_per_atom": 14, "magnetic_order": "none"}, "notes_on_the_results": {"notes": ["The plasma frequency is 8.44 eV along b, 8.22 along a and 8.05 along c, with a root mean square of 8.24. On their own k-mesh, these sums have 0.26 states per eV and atom at the Fermi level.", "The resistivity times λ is 8.93 × 10⁻¹⁶ Ω m² along b, 10.0 along c and 10.2 along a, with a harmonic mean of 9.68.", "The remaining notes are on the crystal's structure and ground state.", "Another structure of this formula, one from Alexandria in space group Cmmm, lies 10 meV per atom below the crystal."]}, "run_times": {"this_property": ["r²SCAN single point with band energies (6 atoms, 450 k-points, bands at 156 k-points): 35 s on 4 vCPUs (Intel Xeon).", "r²SCAN single point with band energies, 8 runs (6 atoms, 450 k-points): from 10 s (bands at 320 k-points) to 25 s (bands at 767 k-points) on 16 vCPUs, summing to 2.4 min.", "BoltzTraP2, band interpolation and Boltzmann transport, 4 runs (6 atoms, 6 bands): from 16 s (156 irreducible k-points) to 39 s (2,300 irreducible k-points) on 4 vCPUs (Intel Xeon), summing to 91 s.", "Together these used 47 vCPU-minutes."]}}